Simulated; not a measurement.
{"formula": "Tl3ICl2", "space_group": "Immm", "property": "band gap", "method": {"name": "HSE06, without phonons or spin–orbit coupling, but for the values that name the coupling", "program": "dft", "known_error": "In our tests on ten halides of Tl or Pb, HSE06 without spin–orbit coupling missed the measured gap by 0.3 eV on average, either way."}, "notes": ["The change that spin–orbit coupling makes to the gap is from HSE06 made self-consistent with it.", "In our tests on five halides of Tl or Pb, HSE06's gap with the coupling was 0.4 to 1.0 eV narrower than the measured one.", "Coordinates of k are in the reciprocal axes of the conventional cell."], "values": {"band_gap_eV": 2.57, "gap_type": "direct", "valence_top_at": "zone-boundary point k = (0.5, 0.5, 0)", "conduction_bottom_at": "zone-boundary point k = (0.5, 0.5, 0)", "least_direct_gap_eV": 2.57, "band_gap_with_spin_orbit_eV": 2.3, "gap_type_with_spin_orbit": "indirect, but nearly direct", "least_direct_gap_with_spin_orbit_eV": 2.31}, "structure": {"cell": {"a": 4.66, "b": 6.638, "c": 13.762}, "sites": [["Tl", "2a", 0, 0, 0], ["Tl", "4i", 0, 0, 0.3137], ["I", "2d", 0.5, 0, 0.5], ["Cl", "4j", 0.5, 0, 0.1609]], "relaxed_in": "r²SCAN+rVV10", "starting_structure": "a calculated one from the Alexandria database"}, "ground_state": {"method": "r²SCAN+rVV10", "program": "dft", "energy_above_hull_meV_per_atom": 52, "band_gap_eV": 2.14, "band_gap_with_spin_orbit_eV": 1.89, "magnetic_order": "none"}, "run_times": {"this_property": ["HSE06 single point with band energies, 2 runs (6 atoms): 6 s (16 k-points, bands at 1 k-point) and 19 s (48 k-points, bands at 4 k-points) on 16 vCPUs (Intel Xeon).", "HSE06+SOC single point with band energies (6 atoms, 16 k-points, bands at 1 k-point): 40 s on 16 vCPUs (Intel Xeon).", "Together these used 17 vCPU-minutes."]}}